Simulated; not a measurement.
{"formula": "Sn(SeO3)2", "space_group": "P2_1/c", "property": "point defect", "of": {"defect": "Hf on Sn's site"}, "method": {"name": "r²SCAN supercell at one k-point, searched from several starting structures in PBEsol, corrected for its size, and set against HSE06's band edges", "program": "VASP 6.6.1, with our DFT code for the band edges and the permittivity, and pydefect 0.10.1 for the correction", "known_error": "Twenty-nine levels of Ti to Cu, nearly all in tetrahedral semiconductors, were 0.2 eV from measured ones on average, but both in gaps of over 3.5 eV were 0.8 too high; formation energies were 0.5 eV off for Schottky and Frenkel pairs, nearly all in halides, and a like calculation of neutral oxygen vacancies was 0.8 eV off; those tests had no 4d or 5d guest."}, "notes": ["Charges from +2 to −2 were calculated, in a supercell of 54 atoms whose images lie 9.6 Å apart. There, at one mean-value k-point, away from Γ, VASP relaxed 16 defect structures with PBEsol, and then, with r²SCAN, the best at each charge that the defect held. A relaxation stops, often at its first step in the second functional, once it is predicted to gain under 4 meV more in the first or 8 meV in the second, and that gain is counted. One that runs out of steps may have up to 50 meV left. The size correction (after Kumagai and Oba) uses a static permittivity of 5.3 to 12.5 by axis.", "An electron that might trap itself beside it wasn't sought. Only the nearest neighbours are listed, so longer bonds may be left out.", "Spin–orbit coupling is left out, though it is strong in the 5d shell of Hf, so any level or spin that involves that shell is less sure.", "The remaining notes are on the crystal's structure and ground state.", "The gap in r²SCAN is typically 20 to 30% too narrow, by our tests."], "caution": "Some of these results are doubtful; see the notes after them.", "structure": {"cell": {"a": 4.811, "b": 8.594, "c": 7.036, "beta": 111.43}, "sites": [["Sn", "2a", 0, 0, 0], ["Se", "4e", 0.3616, 0.1509, 0.6883], ["O", "4e", 0.0827, 0.0646, 0.7433], ["O", "4e", 0.2782, 0.1567, 0.1984], ["O", "4e", 0.3493, 0.6538, 0.5794]], "relaxed_in": "r²SCAN", "starting_structure": "a calculated one from the Materials Project"}, "values": {"stable_charges": null, "transition_levels": null}, "ground_state": {"method": "r²SCAN", "program": "our DFT code", "energy_above_hull_meV_per_atom": 0, "magnetic_order": "none"}, "notes_on_the_results": {"notes": ["The band edges are HSE06's, by our DFT code, 5.0 eV apart. Aligned by the mean electrostatic potential, HSE06's valence-band top lies 0.61 eV below r²SCAN's, and its conduction-band bottom 0.33 eV above r²SCAN's, whose gap is 4.01 eV with the supercell's settings. These values leave out spin–orbit coupling, which hardly changes the ground state's gap. Unless it is said below, a deep level stays put while those edges move, so its depth changes by that edge's shift.", "The defect's levels aren't settled, since at a charge of −2 the whole cell rearranged. Started from the same rearrangement, the perfect supercell gains nothing that matters in PBEsol, so the rearrangement is the defect's own, and reaches too far for this cell.", "The study goes on without counting those runs of the defect, so none of the numbers below is settled. That leaves no calculated state at a charge of −2, though one there may be stable. It may lie far lower, so any formation energy below may be far too high, and any charge beyond those that were calculated is a guess. As the Fermi level rises through the gap, the defect's charge goes from +1 to 0. (+1/0) lies 0.62 eV above the valence-band top and 4.34 eV below the conduction-band bottom: its hole traps itself on a pair of O that were 2.60 Å apart. That comes from the closed shell's own orbital, counted from the band edge, which avoids the self-interaction that spreads such a carrier. This level moves with that edge, so HSE06's shift is no part of its depth. This study doesn't try the perfect crystal, which may trap a hole as deeply by itself.", "At a charge of 0, it has 6 O at 2.03 to 2.07 Å, where Sn had 6 O at 2.05 Å. At a charge of +1 the defect has the trapped hole. It is shared by two O, which close from 2.60 to 2.30 Å and hold 52% and 35% of its orbital.", "Formation energy, not settled: −0.26 eV with the Fermi level in mid-gap (−0.88 eV at the valence-band top and −0.26 eV at the conduction-band bottom), under the conditions of growth that favour the defect most, with chemical potentials, counted from the elements at 0 K, of −9.37 eV for Hf and −3.30 eV for Sn, in equilibrium with solid Hf(SeO₃)₂ (structure by analogy). Where the energy is below zero, the defect would form until it had moved the Fermi level.", "At a charge of +1 the defect can capture an electron from the conduction-band bottom, which frees 4.34 eV. Its luminescence isn't settled, since its levels aren't, so these numbers are only for information. The atoms then move, by 4.4 amu^½ Å in mass-weighted distance, and give 1.44 eV to phonons, so the emission peaks at 2.89 eV. Of that relaxation, 0.37 eV is the correction for the cell's size, mostly for the ions' polarisation beyond it. The motion and its forces are only those within the cell. By the forces that set off that motion, the phonons' mean energy is 53 meV, and so the Huang–Rhys factor is 27. That makes the band 0.65 eV wide at half its height in the cold, and 0.74 eV at 300 K. The two states' parabolas cross 1.5 eV up, which is the classical barrier to capture without light. Any error in HSE06's gap passes into these energies.", "At a charge of −2 at least one starting structure didn't settle, or rearranged the whole cell, and is left out. Where Hf has a partly filled d or f shell, its levels are less sure, since r²SCAN misplaces such a shell.", "These further numbers aren't settled. A state at a charge of −2 isn't counted, since the whole cell rearranged. If it is counted, then by r²SCAN's own states, at +2, 0 and −2, without the trapped one, (0/−2) lies 0.63 eV below the conduction-band bottom.", "Another form of this crystal is 3 meV per atom lower, so this one may be unstable to a distortion that this supercell can't hold."]}, "run_times": {"this_property": ["Our DFT code, r²SCAN single point (18 atoms, 40 k-points): 13 s on 4 vCPUs (AMD EPYC).", "Our DFT code, HSE06 single point with band energies (18 atoms, 24 k-points, bands at 2 k-points): 61 s on 16 vCPUs (AMD EPYC).", "Our DFT code, r²SCAN single point with band energies (18 atoms, 72 k-points, bands at 4 k-points): 25 s on 4 vCPUs (AMD EPYC).", "Our DFT code, r²SCAN DFPT Γ-point phonons, permittivity and Born charges with their ground state (18 atoms, 40 k-points, further k-points of its own for the field's response): 45 s on 16 vCPUs (AMD EPYC).", "pydefect, finite-size charge corrections, 20 runs: 2 to 3 s each on 4 vCPUs, summing to 45 s.", "Its runs, timed or not, include those on the perfect crystal, and any on an element, but not those behind its hull of competing phases."]}}